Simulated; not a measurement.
{"formula": "HfTiS4", "space_group": "C2/m", "property": "relaxed structure and formation energy", "method": {"name": "r²SCAN+rVV10", "program": "dft", "known_error": "On layered crystals in our tests, it missed measured formation enthalpies by 0.08 eV per atom and volumes by 1.9% on average. Its competing phases and elements may have used any of our builds. Put on one zero, their energies agreed within 0.13 meV per atom in nine of ten, but about one magnetic run in fifty ended in another state."}, "notes": ["A learned potential took the relaxation's first steps, and DFT finished it. No distortion of lower symmetry was looked for, except any that an order of spins or orbitals brings, so the crystal may be unstable against one.", "The values with spin–orbit coupling rest on a further run, with no atom moved. All the others leave it out.", "The hull is built from a list of measured and predicted phases of these elements, in the same method. Most of those were relaxed by a learned potential and then loosely by DFT, which in a few left the potential's cell as it was.", "In our tests the cohesive energies of 22 transition metals missed by 0.4 eV per atom on average, and a compound carries its elements' errors in proportion.", "A label such as S1 counts that element's sites, in the structure's order.", "The formation energy is relative to hcp Hf, ω-Ti (lower in r²SCAN+rVV10 than its usual form) and orthorhombic S₈.", "Our list of phases has no other structure of this formula, so none was compared."], "caution": "Some of these results are doubtful; see the notes after them.", "values": {"formation_energy_eV_per_atom": -1.642, "energy_above_hull_meV_per_atom": 18, "cohesive_energy_eV_per_atom": 5.63, "band_gap_eV": 0.56, "gap_is_direct": false, "least_direct_gap_eV": 0.58, "density_g_per_cm3": 4.7, "volume_Å3_per_atom": 20.86, "magnetic_order": "none", "formation_energy_with_spin_orbit_eV_per_atom": -1.642, "band_gap_with_spin_orbit_eV": 0.53, "least_direct_gap_with_spin_orbit_eV": 0.53, "dimensions_of_bonding": 2, "is_polar": false, "nearest_neighbours_Å": {"Ti–S": 2.44, "Hf–S": 2.52}, "neighbours": {"Hf": "6 S (4 at 2.52 and 2 at 2.53 Å) [HfS₆ octahedron]", "Ti": "6 S (2 at 2.44 and 4 at 2.45 Å) [TiS₆ octahedron]", "S1": "2 Ti at 2.45 Å and 1 Hf at 2.53 Å", "S2": "1 Ti at 2.44 Å and 2 Hf at 2.52 Å"}, "shortest_distances_of_other_pairs_Å": {"Hf–Ti": 3.53, "Hf–Hf": 3.53, "Ti–Ti": 3.53}, "lowest_mixture_of_other_formulas": [{"formula": "HfS2", "space_group": "P-3m1", "share_of_atoms": 0.5, "formation_energy_eV_per_atom": -1.806, "structure_is_from": "the Materials Project"}, {"formula": "TiS2", "space_group": "P-3m1", "share_of_atoms": 0.5, "formation_energy_eV_per_atom": -1.515, "structure_is_from": "the Materials Project"}], "energy_above_that_mixture_meV_per_atom": 18}, "structure": {"cell": {"a": 13.117, "b": 3.528, "c": 6.107, "beta": 117.63}, "sites": [["Hf", "2a", 0, 0, 0], ["Ti", "2d", 0, 0.5, 0.5], ["S", "4i", 0.1209, 0, 0.7768], ["S", "4i", 0.3764, 0, 0.6996]], "relaxed_in": "r²SCAN+rVV10", "before_relaxation": {"source": "a calculated one from the Alexandria database", "space_group": "C2/m", "cell": {"a": 14.327, "b": 3.541, "c": 6.126, "beta": 115.16}, "sites": [["Hf", "2a", 0, 0, 0], ["Ti", "2d", 0, 0.5, 0.5], ["S", "4i", 0.1088, 0, 0.7645], ["S", "4i", 0.3882, 0, 0.7116]]}}, "notes_on_the_results": {"notes": ["With a gap as narrow as this crystal's, r²SCAN+rVV10 can put the wrong valley lowest, as it does in Ge.", "Through its 6 S, Hf shares edges with 2 Hf and 4 Ti. Through its 6 S, Ti shares edges with 4 Hf and 2 Ti.", "The strongest bonds, judged by their lengths, form layers, and the shortest contact between those is S–S at 3.54 Å.", "No moments survive from a start with parallel spins.", "The band gap is indirect, from a point near k = (0, 0.08, 0) to Γ. At their nearest, the two edges' k-points lie 0.15 Å⁻¹ apart. The least direct gap lies at Γ. Here k is in the reciprocal axes of the conventional cell.", "At its size, the gap in r²SCAN+rVV10 is typically 20 to 40% too narrow, by our tests, and can be under half the real one."]}, "run_times": {"relaxation_and_ground_state": ["The learned potential PET-MAD, first guess at the structure, which DFT may not use (6 atoms): 10 s on 4 vCPUs (Intel Xeon).", "r²SCAN+rVV10 single point, 3 runs (6 atoms): from 7 s (96 k-points) to 15 s (384 k-points) on 4 vCPUs (AMD EPYC), summing to 31 s.", "r²SCAN+rVV10 relaxation, 2 runs (6 atoms): 7 s (135 k-points, 7 steps) and 9 s (288 k-points, 4 steps) on 16 vCPUs (AMD EPYC).", "r²SCAN+rVV10 single point with band energies (6 atoms, 200 k-points, bands at 285 k-points): 10 s on 16 vCPUs (AMD EPYC).", "r²SCAN+rVV10 single point with band energies (6 atoms, 200 k-points, bands at 46 k-points): 10 s on 4 vCPUs (AMD EPYC).", "r²SCAN+rVV10+SOC single point with band energies (6 atoms, 96 k-points, bands at 12 k-points): 10 s on 16 vCPUs (AMD EPYC).", "Together these used 13 vCPU-minutes."]}}